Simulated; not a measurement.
{"title": "Ordered monolayers of R–COOH (R = 11-hydroxyundecyl) on bare monoclinic WO₃(001)", "method": "Plane-wave PAW DFT in VASP 6.6.1, at 0 K with no vibrations. rev-vdW-DF2 relaxed the structures, and r²SCAN+rVV10, optB88-vdW and BEEF-vdW are single points on those. The three vdW-DFs use VASP's recommended PAW datasets at 500 eV, and r²SCAN+rVV10 harder ones at 600 eV. The single points have real-space projectors, a dipole correction and on a metal a finer mesh of k-points than the relaxations. Smearing is Gaussian, of 0.15 eV on a metal and otherwise 0.03, and energies are extrapolated to none. At each density, rigid molecules with extended chains were packed from random starts, the learned potential PET-MAD-S with D3 relaxed and varied the best of those, and DFT relaxed the lowest few. The free molecule is the lowest of up to four conformers, with its chain extended. A second search on the potential began from the lowest arrangements of the heads and their protons that it had found with ethyl tails.", "known_errors": "This kind of calculation missed our marks against measured monolayers, each of which was compared at its measured density, or else at the one with the lowest energy per molecule. For 33 layers the change of work function was off by 0.5 to 0.6 eV (69 to 87%, by the functional), mostly too negative, which is about as poor as guessing one value. Only 8 of those were measured from a clean face, and there rev-vdW-DF2 was off by 0.4 eV (56%). The tilts of 22 were off by 23° (109%), mostly too large. The thicknesses of 13 were off by 18%, and the densities of 18 by 19%, both mostly too small. The energies are unchecked. A second, harder search of 55 random layers found a packing over 0.1 eV lower for 3 of them, by up to 0.3 eV (16%). It moved their changes of work function, which depend strongly on the packing, by about 0.14 eV (12%) on average, and by up to 1.6 eV. Finer k-points moved 16 layers' energies by at most 0.02 eV (0.3% on average). The layer is a perfect crystal with at most three molecules in its cell, on a flat face. So small a cell can space the heads unevenly, which overstates a layer's crowding. A real layer has disordered chains, domains and pinholes, and may rebuild the face, as thiolates do on Cu, Ag and Au by binding adatoms. The search started from the stated form of the head, with acidic protons free to move, so another form may be lower. No barrier to forming the layer, or to its falling apart, was calculated. The energies leave out the entropy that a gas loses on binding, and any solvent, so they don't by themselves say which density forms. ", "face": {"name": "bare monoclinic WO₃(001)", "made": "The slab was cut from the bulk crystal, with 4 layers of octahedra, of which the lowest 2 are held. Half of the outer W keep their upright O. Its back is bare and relaxed. It keeps the lattice constants of r²SCAN+rVV10, and was relaxed again in each layer's own cell.", "caveat": "The crystal's relaxed lattice is up to 2.5% from the measured one (Acta Cryst. B 25, 1420), and the slab's W planes lie 3 to 4% further apart than in that relaxed crystal."}, "molecule": {"formula": "C₁₂H₂₄O₃", "smiles": "OC(=O)CCCCCCCCCCCO", "R": "11-hydroxyundecyl"}, "equation": "R–COOH → RCOO* + H*", "notation": "* marks what is on the face, and a negative energy is downhill from the clean face and the gas. The H* is on one of the face's anions. A tilt is from the face's normal, and the thickness runs from the clean face's highest atom to each molecule's highest, both other than H, and is averaged over the cell's molecules. The change of work function is that of the vacuum level over the face, against that under the slab. It leaves out band bending.", "layers": [{"molecules_per_nm²": 3.69, "area_per_molecule_Å²": 27.1, "molecules_in_the_cell": 2, "k_points": "2×2", "energy_of_the_equation_per_molecule_eV": {"rev-vdW-DF2": -2.22, "r²SCAN+rVV10": -2.32, "optB88-vdW": -2.73, "BEEF-vdW": -1.68}, "energy_per_area_in_rev-vdW-DF2_eV_per_nm²": -8.2, "change_of_work_function_eV": {"rev-vdW-DF2": -1.72, "r²SCAN+rVV10": -1.77, "optB88-vdW": -1.72, "BEEF-vdW": -1.7}, "tilt_of_each_tail_degrees": [49, 49], "thickness_Å": 10.9, "gauche_bonds_within_the_cell's_tails": 0, "each_molecule's_bonds_to_the_face_Å": ["O–W 2.25", "O–W 2.22"], "packings_relaxed_with_the_potential": 461, "DFT's_other_packings_above_it_eV_per_molecule": [0.01, 0.29], "doubts": ["Some of these results are doubtful; see the notes after them."], "notes_on_the_results": {"doubts": ["Protons moved as it relaxed. In each cell the molecules have given none to the face, where by the equation they give 2. The values are of the relaxed structure."]}}, {"molecules_per_nm²": 1.84, "area_per_molecule_Å²": 54.2, "molecules_in_the_cell": 1, "k_points": "2×2", "energy_of_the_equation_per_molecule_eV": {"rev-vdW-DF2": -2.09, "r²SCAN+rVV10": -2.22, "optB88-vdW": -2.55, "BEEF-vdW": -1.6}, "energy_per_area_in_rev-vdW-DF2_eV_per_nm²": -3.9, "change_of_work_function_eV": {"rev-vdW-DF2": -1.26, "r²SCAN+rVV10": -1.28, "optB88-vdW": -1.26, "BEEF-vdW": -1.25}, "tilt_of_each_tail_degrees": [71], "thickness_Å": 5.8, "gauche_bonds_within_the_cell's_tails": 0, "each_molecule's_bonds_to_the_face_Å": ["O–W 2.17"], "packings_relaxed_with_the_potential": 240, "DFT's_other_packings_above_it_eV_per_molecule": [0.0, 0.15], "doubts": ["Some of these results are doubtful; see the notes after them."], "notes_on_the_results": {"doubts": ["Protons moved as it relaxed. In each cell the molecules have given none to the face, where by the equation they give 1. The values are of the relaxed structure."]}}], "between_the_densities": {"molecules_per_nm²_with_the_lowest_energy_per_molecule": {"rev-vdW-DF2": 3.69, "r²SCAN+rVV10": 3.69, "optB88-vdW": 3.69, "BEEF-vdW": 3.69}, "one_density_is_within_0.05_eV_of_the_lowest_in_every_method": true, "energy_of_each_added_molecule_eV": {"from 1.84 to 3.69 per nm²": {"rev-vdW-DF2": -2.3, "r²SCAN+rVV10": -2.4, "optB88-vdW": -2.9, "BEEF-vdW": -1.8}}, "note": "An added molecule's energy is a small difference between two layers, which magnifies their errors several times."}, "structure_of_one_layer": {"molecules_per_nm²": 3.69, "cell_Å": [[5.187, 5.208, 0.0], [-5.229, 5.208, 0.0], [0.0, 0.0, 54.0]], "atoms_Å": ["O -0.80 6.32 1.00 held", "O -1.10 1.44 1.01 held", "O 2.88 4.85 2.70 held", "O -2.56 7.49 2.78 held", "O -4.86 5.13 2.78 held", "W 4.05 6.33 2.66 held", "W -1.08 6.26 2.66 held", "O -2.29 4.81 2.75 held", "O 0.05 7.77 3.19 held", "W -3.74 3.76 3.41 held", "W 1.56 3.66 3.41 held", "O 0.37 5.11 3.17 held", "O 2.63 7.51 3.17 held", "O 0.11 2.53 3.24 held", "O 4.07 5.95 4.96 held", "O -1.42 6.23 4.98 held", "O 1.92 3.69 5.10 held", "O -3.69 4.07 5.10 held", "O 0.40 7.39 6.67 held", "O -2.21 2.54 6.73 held", "O 0.05 4.71 6.72 held", "W -1.01 6.20 6.66 held", "W -1.07 1.10 6.66 held", "O 0.46 2.13 6.73 held", "O 2.63 5.15 7.22 held", "W 1.60 3.62 7.29 held", "W -3.71 3.69 7.29 held", "O -0.02 9.96 7.22 held", "O -2.19 7.70 7.23 held", "O -2.53 5.11 7.28 held", "O -0.68 6.24 8.86 held", "O -0.98 1.37 8.87 held", "O 1.50 8.46 9.00", "O 1.20 3.58 9.01", "O 3.12 4.64 10.55", "O -2.56 7.25 10.64", "O -4.64 5.13 10.66", "W 4.21 6.15 10.59", "W -1.03 6.18 10.59", "O -2.04 4.60 10.64", "O 0.02 7.74 11.13", "W 1.59 8.76 11.16", "W 1.58 3.58 11.17", "O 0.55 5.15 11.12", "O 2.66 7.22 11.10", "O 0.08 2.49 11.21", "O 4.18 5.80 12.77", "O -1.32 6.10 12.78", "O 2.00 3.57 12.88", "O -3.50 3.88 12.90", "O 0.61 7.18 14.47", "O -1.97 2.43 14.65", "O 0.12 4.52 14.57", "W -0.90 6.08 14.50", "W 4.29 6.06 14.51", "O 0.66 1.92 14.53", "O 2.71 5.06 15.03", "W 1.69 3.47 15.08", "W 1.69 8.70 15.07", "O 0.08 9.73 14.96", "O -1.97 7.62 15.05", "O -2.45 5.04 15.10", "O 1.61 8.37 16.81", "O 1.34 3.40 16.81", "O -0.36 7.67 18.28", "C -0.99 6.67 17.71", "O -0.50 6.09 16.71", "C -2.26 6.23 18.37", "C -1.96 5.34 19.60", "C -3.24 4.77 20.19", "C -2.99 3.79 21.34", "C -4.27 3.15 21.87", "C -4.02 2.17 23.02", "C -5.31 1.52 23.54", "C -5.08 0.55 24.70", "C -6.37 -0.09 25.21", "C -6.14 -1.09 26.35", "C -7.43 -1.71 26.84", "O -7.10 -2.74 27.80", "H -2.81 7.13 18.69", "H -2.86 5.68 17.64", "H -1.41 5.93 20.36", "H -1.30 4.51 19.29", "H -3.80 4.25 19.39", "H -3.90 5.59 20.54", "H -2.47 4.32 22.17", "H -2.29 3.01 21.00", "H -4.78 2.62 21.04", "H -4.97 3.94 22.20", "H -3.52 2.70 23.85", "H -3.31 1.38 22.70", "H -5.80 0.98 22.70", "H -6.02 2.30 23.85", "H -4.58 1.08 25.53", "H -4.37 -0.25 24.38", "H -7.05 0.71 25.56", "H -6.88 -0.60 24.37", "H -5.63 -0.59 27.19", "H -5.46 -1.90 26.01", "H -8.07 -0.94 27.30", "H -7.99 -2.15 25.99", "H -7.92 -3.02 28.24", "O -0.75 1.15 16.70", "C -1.14 1.56 17.82", "O -0.45 2.49 18.45", "C -2.33 1.01 18.54", "C -1.96 0.04 19.67", "C -3.23 -0.53 20.29", "C -2.97 -1.52 21.43", "C -4.26 -2.14 21.97", "C -4.04 -3.13 23.11", "C -5.33 -3.76 23.63", "C -5.10 -4.74 24.78", "C -6.40 -5.36 25.31", "C -6.17 -6.39 26.41", "C -7.47 -6.99 26.92", "O -7.15 -8.04 27.85", "H -2.89 1.86 18.96", "H -2.97 0.50 17.80", "H -1.36 0.57 20.43", "H -1.33 -0.78 19.27", "H -3.82 -1.03 19.50", "H -3.86 0.30 20.67", "H -2.43 -1.02 22.25", "H -2.30 -2.33 21.07", "H -4.80 -2.65 21.14", "H -4.94 -1.34 22.31", "H -3.52 -2.61 23.94", "H -3.34 -3.93 22.78", "H -5.84 -4.29 22.80", "H -6.02 -2.96 23.95", "H -4.59 -4.22 25.62", "H -4.41 -5.54 24.45", "H -7.06 -4.56 25.68", "H -6.94 -5.84 24.46", "H -5.63 -5.92 27.26", "H -5.53 -7.21 26.04", "H -8.08 -6.20 27.42", "H -8.06 -7.39 26.08", "H -7.97 -8.31 28.30", "H 0.29 2.84 17.83", "H 0.47 7.93 17.71"]}, "run_times": ["rev-vdW-DF2 relaxation of a molecule in VASP, with the learned potential PET-MAD-S choosing the steps, 3 runs (39 atoms): 444 to 536 s each on 32 vCPUs (AMD EPYC).", "single points of a molecule in VASP, in rev-vdW-DF2, optB88-vdW, BEEF-vdW (39 atoms): 585 s on 32 vCPUs (AMD EPYC).", "single points of a molecule in VASP, in r²SCAN+rVV10 (39 atoms): 527 s on 32 vCPUs (AMD EPYC).", "search over packings with the learned potential PET-MAD-S and D3, 6 runs (86 to 142 atoms): 781 to 1,752 s each on 32 vCPUs (AMD EPYC, Intel Xeon).", "rev-vdW-DF2 relaxation in VASP, with the learned potential PET-MAD-S choosing the steps, 9 runs (64 to 142 atoms): 1,029 to 5,558 s each on 32 vCPUs (AMD EPYC).", "single points in VASP, in rev-vdW-DF2, optB88-vdW, BEEF-vdW, 3 runs (64 to 142 atoms): 709 to 922 s each on 32 vCPUs (AMD EPYC, Intel Xeon).", "single points in VASP, in r²SCAN+rVV10, 3 runs (64 to 142 atoms): 827 to 1,304 s each on 32 vCPUs (AMD EPYC, Intel Xeon).", "single points in VASP, in rev-vdW-DF2, with spin, 2 runs (103 to 142 atoms): 685 to 798 s each on 32 vCPUs (AMD EPYC, Intel Xeon).", "search over packings with the learned potential PET-MAD-S and D3, 6 runs (75 to 103 atoms): 401 to 1,109 s each on 16 vCPUs (AMD EPYC, Intel Xeon)."]}